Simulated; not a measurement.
{"formula": "BaMg2", "space_group": "Fd-3m", "property": "optical response and colour of a metal", "method": {"name": "r²SCAN", "program": "dft", "known_error": "In our tests on 21 metals, its reflectance near 633 nm missed the measured one by 4 percentage points in the median, but by 19 to 28 in copper, TiN and AuAl₂, and in an earlier test by 38 in VN."}, "notes": ["The spectrum is that of independent particles, without local fields or spin–orbit coupling. The free electrons' damping isn't calculated, but taken as 0.1 eV. The transitions between bands are smeared by 0.1 eV, and their lifetimes, which would smooth peaks and dips, are left out.", "A reflectance is a flat surface's at normal incidence, and the colour is that of its mirror reflection in daylight. They and ε are means over polarisations. The film is free-standing and has that mean ε, and the sunlight is AM1.5G. The sphere is far smaller than the wavelength, and a value for a range is a mean over photon energy. The dip is the lowest clear local minimum from 390 to 750 nm, and its place is only rough.", "The lowest plasmon is taken as the first energy at which ε₁ rises through zero with an ε₂ under 2, or under 5 if that zero is sharp. The strongest peak of energy loss can lie far higher. Over 8 eV ε₁ often grazes zero, so the plasmon can be many eV wide, and another zero could have counted. Its energy hasn't been tested against measurement."], "values": {"unscreened_plasma_energy_of_free_electrons_eV": 3.44, "lowest_plasmon_eV": 8.8, "interband_onset_eV": null, "reflectance_percent": {"450 nm": 55, "550 nm": 62, "633 nm": 70, "650 nm": 71}, "permittivity_at_633_nm": {"ε1": -10, "ε2": 8.7}, "dip_in_reflectance": {"wavelength_nm": 490, "reflectance_percent": 45}, "interband_ε2": {"0.5 eV": 70, "0.75 eV": 70, "1 eV": 33, "1.25 eV": 17, "1.5 eV": 20, "2 eV": 8.2, "3 eV": 7.0, "5 eV": 1.7}, "plasmonic_quality_−ε1/ε2_at_633_nm": 1.2, "colour_CIELAB": {"L*": 82, "a*": 7, "b*": 8, "C*": 10}, "sunlight_absorbed_by_an_opaque_piece_percent": 32, "daylight_through_a_10_nm_film_percent": 46, "absorption_of_a_small_sphere_in_water_um2_per_um3": {"400 to 700 nm": 30, "700 to 1350 nm": 5.2}, "mean_interband_ε2_from_800_to_2500_nm": 40}, "structure": {"origin_choice": 2, "cell": {"a": 9.37}, "sites": [["Ba", "8a", 0.125, 0.125, 0.125], ["Mg", "16d", 0.5, 0.5, 0.5]], "relaxed_in": "r²SCAN", "starting_structure": "a calculated one from the Open Quantum Materials Database"}, "ground_state": {"method": "r²SCAN", "program": "dft", "energy_above_hull_meV_per_atom": 15, "magnetic_order": "none"}, "notes_on_the_results": {"notes": ["With the transitions between bands, the lowest plasmon lies at 8.80 eV, where the mean ε₁ rises through zero and ε₂, with the free electrons' part, is 0.23.", "Up to 8 eV, the mean ε₂ of the transitions between bands has local peaks of 9.6 at 2.7 eV and 6.1 at 3.8 eV. It is already over 1 at 0.3 eV, the lowest energy that is looked at, so no onset is given. A clear window, in which it stays under 1 just above the plasmon, is looked for only where the plasmon lies under 5 eV.", "Between 0.5 and 5 eV, a small sphere of it in water absorbs with its most prominent peak at 3.52 eV, where its cross-section for each volume is 93 μm² per μm³ and ε is −3.3 + 4.1i. By 5 eV that cross-section has risen further, to 287. The sphere's plasmon needs ε₁ near −3.5 and a small ε₂.", "The remaining notes are on the crystal's structure and ground state.", "The crystal lies 15 meV per atom above another structure of this formula, a measured one (COD 4311321) in space group P6_3/mmc."]}, "run_times": {"this_property": ["r²SCAN single point with independent-particle optics (6 atoms, 7×7×7 k-mesh, 99 bands, k·p interpolation between the k-points): 30 s on 4 vCPUs (AMD EPYC)."]}}